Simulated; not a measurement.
{"formula": "Rb2NpI4Cl2", "space_group": "C2/m", "property": "altermagnetism and spin splitting", "method": {"name": "r²SCAN+U (U = 1 eV on Np)", "program": "dft", "known_error": "Its classing of a given order agreed with a second analysis for all 137 antiferromagnets in our tests, so it is as sure as the calculated order and structure."}, "notes": ["These values belong to the calculated collinear order, which may well not be the real one, and another order would have others.", "The values leave out spin–orbit coupling.", "The remaining notes are on the crystal's structure and ground state.", "The moments on neptunium are the spins alone, without the orbital moment, which opposes the spin and is usually as large or larger. The real moments on neptunium, and their order, may be quite different, or they may vanish.", "r²SCAN+U can choose the wrong magnetic order, or give one to a crystal that really has none."], "structure": {"cell": {"a": 13.315, "b": 8.427, "c": 6.672, "beta": 99.29}, "sites": [["Rb", "4i", 0.3391, 0, 0.709], ["Np", "2a", 0, 0, 0], ["I", "8j", 0.1034, 0.2565, 0.7917], ["Cl", "4i", 0.1514, 0, 0.2946]], "relaxed_in": "r²SCAN+U (U = 1 eV on Np)", "starting_structure": "a calculated one from the Alexandria database"}, "values": {"is_altermagnet": false, "largest_spin_moment_within_a_sphere_μB": 2.94}, "ground_state": {"method": "r²SCAN+U", "program": "dft", "energy_above_hull_meV_per_atom": 42, "magnetic_order": "antiferromagnetic"}, "notes_on_the_results": {"notes": ["In the calculated order, spins are opposed in all of the Np–Np pairs at 6.67 Å and in half at 7.88 Å. The real crystal's pattern can be another.", "It isn't an altermagnet, since a translation takes one spin's atoms to the other's, which makes the two spins' bands the same at every k-point. None of the orders that were searched is one."]}}